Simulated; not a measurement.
{"formula": "Cs2PdSb2", "space_group": "Cmcm", "property": "surface energy and band edges", "of": {"face": "(3 5 0)", "termination": "CsSb0.5 (out of Cs2PdSb2), with CsPdSb1.5 (out of Cs2PdSb2) at 1.94 Å and Cs2PdSb2 at 3.88 Å beneath it as cut"}, "method": {"name": "r²SCAN+rVV10 on a slab", "program": "dft"}, "notes": ["The cut isn't flat, but goes round some atoms.", "The slab is bare and stoichiometric. A learned potential (PET-OMat) chose its cut and starting positions, from which r²SCAN+rVV10 relaxed it, with its middle held.", "The values leave out spin–orbit coupling.", "The remaining notes are on the crystal's structure and ground state.", "Without spin–orbit coupling, a narrow gap in r²SCAN+rVV10 of a compound of Sb, Te, Hg or Tl can be too wide as well as too narrow."], "caution": "Some of these results are doubtful; see the notes after them.", "structure": {"cell": {"a": 7.532, "b": 15.06, "c": 6.772}, "sites": [["Cs", "4c", 0, 0.1988, 0.25], ["Cs", "4c", 0, 0.6036, 0.25], ["Pd", "4a", 0, 0, 0], ["Sb", "8g", 0.1851, 0.8992, 0.25]], "relaxed_in": "r²SCAN+rVV10", "starting_structure": "a calculated one from the Materials Project", "slab": {"atoms": 90, "thickness_A": 17.4, "surface_cell": {"a": 6.77, "b": 29.41, "gamma": 90.0}}}, "values": {"surface_energy_J_per_m2": null, "ionisation_energy_eV": null, "electron_affinity_eV": null}, "ground_state": {"method": "r²SCAN+rVV10", "program": "dft", "energy_above_hull_meV_per_atom": 0, "magnetic_order": "none"}, "notes_on_the_results": {"notes": ["More than 3.5 Å below the face, neighbouring atoms move 0.5 Å against each other as the slab relaxes, so it may no longer be a piece of this crystal. So its figures are unreliable, and none is given as a value.", "The cut breaks 14.1 Cs–Sb (3.84 to 4.13 Å) bonds per nm², besides 8.0 Cs–Cs (4.03 to 4.60 Å) and 2.0 Cs–Sb (4.66 Å) contacts, for the two new faces together."], "on_the_method": {"known_error": "None applies, since it gives no value."}}, "run_times": {"this_property": ["The learned potential PET-OMat, first guess at the structure, which DFT may not use (10 atoms): 8 s on 4 vCPUs (Intel Xeon).", "The learned potential PET-OMat, screening and relaxations of candidate slabs, 3 runs (at most 128 atoms): from 39 s (1 face) to 6.0 min (13 faces) on 16 vCPUs (AMD EPYC), summing to 8.6 min.", "r²SCAN+rVV10 relaxation in a fixed cell, 6 runs (cell with vacuum): from 16 s (30 atoms, 9 k-points, 2 steps) to 3.5 min (90 atoms, 3 k-points, 6 steps) on 16 vCPUs (AMD EPYC), summing to 6.2 min.", "r²SCAN+rVV10 single point, 7 runs: from 14 s (10 atoms, 36 k-points) to 36 s (20 atoms, 9 k-points, cell with vacuum) on 4 vCPUs (AMD EPYC), summing to 2.7 min.", "r²SCAN+rVV10 single point, 4 runs (cell with vacuum): from 14 s (30 atoms, 9 k-points) to 70 s (90 atoms, 3 k-points) on 16 vCPUs (AMD EPYC), summing to 2.5 min.", "r²SCAN+rVV10 single point with band energies, 3 runs (cell with vacuum): from 35 s (30 atoms, 9 k-points, bands at 16 k-points) to 3.3 min (90 atoms, 3 k-points, bands at 10 k-points) on 16 vCPUs (AMD EPYC), summing to 4.8 min.", "r²SCAN+rVV10 single point with band energies, 2 runs (10 atoms, bands at 1 k-point): 10 s (3×3×3 k-mesh) and 13 s (48 k-points) on 4 vCPUs (AMD EPYC).", "HSE06 single point with band energies (10 atoms, 48 k-points, bands at 2 k-points): 33 s on 16 vCPUs (AMD EPYC).", "HSE06 single point, 2 runs (20 atoms, 4 k-points, cell with vacuum): 30 to 32 s each on 16 vCPUs (AMD EPYC).", "Together these used 6.5 vCPU-hours.", "These runs were for 3 cuts of its faces together."]}}